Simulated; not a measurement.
{"formula": "Sr3TiNb2O9", "space_group": "P-3m1", "property": "a calculation that gave no result", "of": {"calculation": "the spins' linear response", "settings": {"transition": "Curie", "functional": "r2SCAN"}}, "method": {"name": "the spins' linear response, for the crystal as relaxed in r²SCAN+U (U = 1.4 eV on Ti)", "program": "dft"}, "notes": ["The remaining notes are on the crystal's structure and ground state.", "r²SCAN+U can choose the wrong magnetic order, or give one to a crystal that really has none."], "caution": "The crystal's structure or ground state is in some doubt; see the notes after the results.", "structure": {"cell": {"a": 5.652, "c": 6.928}, "sites": [["Sr", "1a", 0, 0, 0], ["Sr", "2d", "1/3", "2/3", 0.3384], ["Ti", "1b", 0, 0, 0.5], ["Nb", "2d", "1/3", "2/3", 0.8286], ["O", "3e", 0.5, 0, 0], ["O", "6i", 0.1654, 0.8346, 0.6648]], "relaxed_in": "r²SCAN+U (U = 1.4 eV on Ti)", "starting_structure": "a calculated one from the Alexandria database"}, "ground_state": {"method": "r²SCAN+U", "program": "dft", "energy_above_hull_meV_per_atom": 2, "magnetic_order": "ferromagnetic", "kind_of_order_is_decided_in_this_method": false}, "notes_on_the_results": {"notes": ["The calculation in r²SCAN gave no ordering temperature. The response leaves out the U with which the crystal was relaxed. The response couldn't be completed, as happens where a moment dies on the finer mesh or the state is unstable, so there are no values.", "The remaining notes are on the crystal's structure and ground state.", "The magnetic order is undecided, since the lowest states are too close to rank with confidence.", "The ground state's Fermi level lies about 0.9 eV above a gap of about 2.8 eV, with 2 electrons between them for every 15 atoms.", "The crystal comes out as a metal with its U, which suits insulators: a U favours moments, and an order of charges or orbitals that would open a gap can be missed."]}, "run_times": {"this_calculation": ["r²SCAN single point (15 atoms, 100 k-points, spin-polarised, light settings): 11 s on 4 vCPUs (AMD EPYC).", "r²SCAN single point with exchange couplings, stopped by an error (15 atoms, 525 k-points, spin-polarised): 52 s on 16 vCPUs (AMD EPYC).", "Together these used 15 vCPU-minutes."]}}